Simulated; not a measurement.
{"formula": "Na2Mn2O3", "space_group": "P4_32_12", "property": "piezoelectric response", "method": {"name": "r²SCAN+U (U = 1.7 eV on Mn), from the Berry phases and stresses of strained cells, the Born charges and the vibrations at Γ, at 0 K, with those charges from Berry phases, and with the electronic permittivity in HSE06, in its magnetic order", "program": "dft", "known_error": "In our tests of r²SCAN on three crystals like wurtzite, d₃₃ was 2 to 20% from the measured one, and a soft crystal's coefficients, or those whose electrons' and atoms' parts largely cancel, can be much further off; none of those tests was on a magnet."}, "notes": ["Perturbation theory here doesn't take r²SCAN with spin, so the electronic permittivity, on which k² and g rest in part, is HSE06's. In our tests HSE06's electronic permittivity was 5% below the measured one in MnO, and 7 to 25% below PBEsol+U's in four oxides.", "The coefficients are the independent ones of one domain, in Voigt's notation, with x along a and y in the plane of a and b. e is for a held strain, and d for a free crystal. Both change sign in the inverted crystal.", "The remaining notes are on the crystal's structure and ground state.", "In our tests on oxides of divalent Mn or Ni, the gap in r²SCAN with a U was mostly too narrow, by up to 1.8 eV.", "r²SCAN+U can choose the wrong magnetic order, or give one to a crystal that really has none."], "caution": "Some of these results are doubtful; see the notes after them.", "structure": {"cell": {"a": 6.384, "c": 9.256}, "sites": [["Na", "8b", 0.0208, 0.2373, 0.3637], ["Mn", "8b", 0.0402, 0.2582, 0.8862], ["O", "4a", 0.688, 0.688, 0], ["O", "8b", 0.0047, 0.2557, 0.1077]], "relaxed_in": "r²SCAN+U (U = 1.7 eV on Mn)", "starting_structure": "a measured one from the Crystallography Open Database"}, "values": {"largest_longitudinal_e_C_per_m2": 0.0, "largest_longitudinal_d_pC_per_N": 0.0, "largest_shear_d_pC_per_N": 0.4, "size_of_hydrostatic_d_pC_per_N": 0.0, "largest_longitudinal_g_mV_m_per_N": 0.0, "largest_thickness_coupling_k2_percent": 0.0, "largest_shear_thickness_coupling_k2_percent": 0.0, "largest_clamped_film_e31f_C_per_m2": 0.01, "largest_harvesting_figure_GPa": 0.0, "e_C_per_m2": {"e14": 0.01}, "d_pC_per_N": {"d14": 0.4}, "elastic_constants_GPa": {"C11": 117, "C12": 52.0, "C13": 56.9, "C33": 96.9, "C44": 32.5, "C66": 15.8}}, "ground_state": {"method": "r²SCAN+U", "program": "dft", "energy_above_hull_meV_per_atom": 0, "magnetic_order": "antiferromagnetic"}, "notes_on_the_results": {"notes": ["Its symmetry allows a shear response alone, and no longitudinal one. Of e₁₄, −0.02 comes from the electrons with the atoms held, and +0.03 from the atoms' shifts.", "A plate's most nearly longitudinal thickness vibration has a coupling k² of under 0.1%, however the plate is cut. A shear thickness vibration's k² is under 0.1% in any cut.", "In a film that its substrate holds in the plane, the transverse coefficient e₃₁,f, which is the charge on its faces for a stretch in the plane, is up to 0.01 C/m² in size, with the film's normal along (x, y, z) = (0.36, 0.93, 0.12). The harvesting figure e₃₁,f²/ε is under 0.1 GPa.", "The largest shear coefficient of any cut is 0.4 pC/N in size, with the field along any direction normal to c, and the shear in the plane normal to the field. The crystal isn't polar, so an equal pressure on all sides gives no polarisation.", "No total e here reaches 0.1 C/m², and two programs' values can differ by 0.02 C/m², so e and the figures that follow from it are rough.", "For comparison, the crystal was relaxed again and calculated wholly in PBEsol, with a U of 3.9 eV on Mn. Its volume there is 0.9% larger. Its gap on the k-mesh is then 1.06 eV. That gives a largest longitudinal e of 0.00 C/m² and d of 0.0 pC/N. That relaxation, and any run in PBEsol with phonons or Berry phases, count in this record's times, but not in its values.", "The remaining notes are on the crystal's structure and ground state.", "Learned potentials relaxed some other structures of this formula and put them higher, and DFT didn't calculate them, so one may still be lower.", "The lowest calculated mixture of competing phases rests on the fitted energy of Mn, with which that metal's compounds are usually off by 0.1 eV for each of its atoms, and seldom by over 0.3. Alloys and other metal-rich compounds of Mn are left out in r²SCAN+U, and one of them might lower the mixture."]}, "run_times": {"this_property": ["r²SCAN+U finite-difference Γ-point phonons with their ground state (28 atoms, 64 k-points, spin-polarised): 24 min on 16 vCPUs (Intel Xeon).", "r²SCAN+U single point with Berry-phase polarisation, 27 runs (28 atoms, 144 k-points, spin-polarised): 61 s to 3.2 min each on 16 vCPUs (Intel Xeon), summing to 52 min.", "HSE06 single point (28 atoms, 36 k-points, spin-polarised): 2.6 min on 16 vCPUs (Intel Xeon).", "HSE06 DFPT permittivity and Born charges with their ground state (28 atoms, 36 k-points, further k-points of its own for the field's response, spin-polarised): 29 min on 32 vCPUs (Intel Xeon).", "PBEsol+U single point (28 atoms, 36 k-points, spin-polarised): 48 s on 4 vCPUs (Intel Xeon).", "PBEsol+U single point (28 atoms, 96 k-points, spin-polarised): 35 s on 16 vCPUs (Intel Xeon).", "PBEsol+U relaxation (28 atoms, 36 k-points, spin-polarised, 5 steps): 25 s on 16 vCPUs (Intel Xeon).", "PBEsol+U single point with band energies, 2 runs (28 atoms, 96 k-points, spin-polarised): 54 s (bands at 28 k-points) and 71 s (bands at 66 k-points) on 16 vCPUs (Intel Xeon).", "PBEsol+U DFPT Γ-point phonons, permittivity and Born charges with their ground state (28 atoms, 64 k-points, further k-points of its own for the field's response, spin-polarised): 9.7 min on 16 vCPUs (Intel Xeon).", "PBEsol+U single point with Berry-phase polarisation, 5 runs (28 atoms, 144 k-points, spin-polarised): 45 to 74 s each on 16 vCPUs (Intel Xeon), summing to 5.3 min.", "Together these used 41 vCPU-hours."]}}